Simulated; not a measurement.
{"formula": "Nb4Ni2C", "space_group": "Fd-3m", "property": "Raman spectrum", "method": {"name": "harmonic modes at Γ, from force constants by perturbation theory in r²SCAN", "program": "The DFT code, with our own scripts for the modes and their symmetries", "known_error": "In our tests on 8 metals, half of 23 measured Raman lines were met within 2.1%, but three were 13 to 15% off."}, "notes": ["The lines' areas aren't calculated.", "The k-points can move a metal's low modes far: in our tests a denser mesh raised one by half in one metal, and made a large imaginary one real in another."], "caution": "Some of these results are doubtful; see the notes after them.", "values": {"lines_allowed_by_symmetry": 9, "strongest_line_cm-1": null, "strongest_line_percent_of_area": null, "strongest_line_efficiency_1e-9_per_cm_per_sr": null, "total_efficiency_1e-9_per_cm_per_sr": null, "lines": [{"frequency_cm-1": 111, "symmetry": "T2g", "kinetic_energy_and_motion": "Nb 68%, Ni 32%"}, {"frequency_cm-1": 137, "symmetry": "Eg", "kinetic_energy_and_motion": "Nb 99%"}, {"frequency_cm-1": 151, "symmetry": "T2g", "kinetic_energy_and_motion": "Ni 56%, Nb 44%"}, {"frequency_cm-1": 198, "symmetry": "A1g", "kinetic_energy_and_motion": "Nb 89%"}, {"frequency_cm-1": 204, "symmetry": "T2g", "kinetic_energy_and_motion": "Ni 88%"}, {"frequency_cm-1": 207, "symmetry": "Eg", "kinetic_energy_and_motion": "Ni 99%"}, {"frequency_cm-1": 222, "symmetry": "A1g", "kinetic_energy_and_motion": "Ni 89%"}, {"frequency_cm-1": 229, "symmetry": "T2g", "kinetic_energy_and_motion": "Nb 76%, Ni 24%"}, {"frequency_cm-1": 266, "symmetry": "T2g", "kinetic_energy_and_motion": "Nb 100%"}], "optical_modes_by_where_symmetry_allows_them": {"Raman": "2A1g + 2Eg + 5T2g", "infrared": "8T1u", "neither Raman nor infrared": "4A2u + 4Eu + 3T1g + 5T2u"}}, "structure": {"origin_choice": 2, "cell": {"a": 11.66}, "sites": [["Nb", "16c", 0, 0, 0], ["Nb", "48f", 0.4414, 0.125, 0.125], ["Ni", "32e", 0.2038, 0.2038, 0.2038], ["C", "16d", 0.5, 0.5, 0.5]], "relaxed_in": "r²SCAN", "starting_structure": "a calculated one from the Materials Project"}, "ground_state": {"method": "r²SCAN", "program": "dft", "energy_above_hull_meV_per_atom": 0, "magnetic_order": "none"}, "notes_on_the_results": {"notes": ["In r²SCAN the crystal has no gap, so any laser would be in resonance.", "A separate calculation of its harmonic spectrum, by frozen waves, found no imaginary mode at its own wavevectors."]}, "run_times": {"this_property": ["r²SCAN DFPT Γ-point phonons with their ground state (28 atoms, 6×6×6 k-mesh): 2.0 h on 16 vCPUs (AMD EPYC)."]}}